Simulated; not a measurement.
{"formula": "Ba2InAlO5", "space_group": "P6_3/mmc", "property": "Bader charges", "method": {"name": "r²SCAN, with Bader's analysis of the density", "program": "our DFT code", "known_error": "In our tests on over 100 crystals, our DFT code's and VASP's mean charges of an element differed by 0.01 e in the median, and by about 0.3 e at most, in perchlorates, where our DFT code's match a calculation with all the electrons."}, "notes": ["Sites are numbered by element in the order of the structure's list, and are given only where an element's atoms differ by 0.05 e or more.", "A Bader charge is not an oxidation state: in a salt it's usually smaller, and in an alloy it also counts how the atoms share the space.", "Our own script averages the atoms' charges, and gives any maximum of the density on a bond between two like atoms of a non-metal or metalloid to those atoms.", "The remaining notes are on the crystal's structure and ground state.", "A real form can lie above another if it is made at high pressure or temperature. DFT can also misrank two forms, as r²SCAN puts rutile above anatase, and hcp Co above bcc.", "The gap of an oxide of Zn, Cd, In or tetravalent Sn in r²SCAN is often half the real one."], "values": {"mean_charges_e": {"Ba": 1.57, "In": 1.97, "Al": 2.55, "O": -1.53}, "charges_of_unlike_sites_e": {"Ba1": 1.55, "Ba2": 1.63, "Ba3": 1.54, "O1": -1.72, "O2": -1.39, "O3": -1.57}, "mean_basin_volumes_Å3": {"Ba": 25.3, "In": 11.0, "Al": 3.4, "O": 15.8}}, "structure": {"cell": {"a": 5.86, "c": 19.765}, "sites": [["Ba", "2a", 0, 0, 0], ["Ba", "2c", "1/3", "2/3", 0.25], ["Ba", "4f", "1/3", "2/3", 0.6057], ["In", "4f", "1/3", "2/3", 0.0667], ["Al", "4e", 0, 0, 0.1631], ["O", "2b", 0, 0, 0.25], ["O", "6g", 0.5, 0, 0], ["O", "12k", 0.1633, 0.3266, 0.1338]], "relaxed_in": "r²SCAN", "starting_structure": "a measured one from the Crystallography Open Database"}, "ground_state": {"method": "r²SCAN", "program": "our DFT code", "energy_above_hull_meV_per_atom": 18, "magnetic_order": "none"}, "notes_on_the_results": {"notes": ["The basins leave out 2% of the cell, where the density is under 0.001 electrons per bohr³.", "The remaining notes are on the crystal's structure and ground state.", "The crystal lies 18 meV per atom above another structure of this formula, one built by analogy with a form of Ba₂InGaO₅, in space group Imma."]}, "run_times": {"this_property": ["Our DFT code, r²SCAN single point with Bader charges (36 atoms, 98 k-points): 15 s on 16 vCPUs (AMD EPYC)."]}}